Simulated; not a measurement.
{"conductor": "Cu (fcc)", "boundary": "Σ3 (111)[1-10] symmetric tilt boundary (the coherent twin)", "disorientation_deg": 60.0, "guest": "Ag", "series": ["The resistance that guests add to the Σ3 (111)[1-10] symmetric tilt boundary of Cu (fcc)", "The resistance that Ag adds to conductors' grain boundaries"], "method": "Landauer transmission at zero bias between two semi-infinite perfect crystals, from plane-wave PAW DFT in our DFT code, in r²SCAN, PBEsol and LAK (the meta-GGA of Lebeda, Aschebrock and Kümmel), all on one structure. The junction's potential comes from a slab of 69 atoms, with about 15 Å or more of each crystal, k-points that span 38 Å or more, a Gaussian smearing of 0.1 eV and no search for lower electronic states. Each crystal's potential comes from a bulk run of its own. The plane waves fade out smoothly around 450 eV in r²SCAN, 360 eV in PBEsol and 570 eV in LAK. The conductance per area, G, is averaged over the electrons' energies at 300 K, with the atoms at rest, and is summed over 2,752 inequivalent k-points in r²SCAN, which the program refined. With G₁ and G₂ the perfect crystals' ballistic conductances, the specific resistance is 1/G − (1/G₁ + 1/G₂)/2, a formula that takes the arriving electrons' directions to be randomised. 1 fΩ m² is 10⁻¹⁵ Ω m². Those sizes and methods are of the cell with 6.02 guests per nm². The clean boundary has the same cutoffs, in its own repeat.", "structure_found_by": "The clean boundary is flat, ordered and at 0 K. 3,379 trials on interatomic potentials, ranked by the learned potential PET-MAD, proposed its forms. r²SCAN relaxed the best in a periodic bicrystal, whose boundaries are about 12 Å apart, and this is the lowest that ended soundly, or the simplest that ties with it. It was then set between two perfect crystals at r²SCAN's lattice, which were held at the offset of that bicrystal's grains, and r²SCAN relaxed the 19 Å between them again, in a slab with about 7 Å or more of each. At 1.51 guests per nm², a learned potential proposed the guest's sites, r²SCAN relaxed 2 of them, and the lowest sound one was taken. Each denser cell starts from that site in a smaller repeat, with no new search, so it needn't be the lowest form at its coverage, and whether it would form wasn't calculated. Every cell was relaxed as a bicrystal with guests at one of its two boundaries, whose grains could part and slide, and then between perfect crystals as the clean one was. The guests are an ordered array, and not a random one. The dilute guest had no moment over 0.1 μB, so no cell has spin.", "tests": "On 15 ordered grain boundaries in 11 conductors, 25 Å of each crystal in the slab changed the resistance by at most 0.5%. Relaxing a region about 10 Å thicker around each of those boundaries changed its resistance by at most 2%. As a second code, SIESTA with TBtrans repeated 200 of our smaller ordered boundaries in PBEsol, on the same structures and by the same formula. Of those, 95 had a guest, and 183 were drawn at random. It gave no result on 2 more. Our DFT code's whole resistance differed from SIESTA's by a median 1.3%, and by at most 20%. In seven null tests, in which the guest was the host's own atom in a shaken supercell, the resistance came within 1.5% of the clean boundary's, and our margin for a real change is twice that. Without the refined run, what the guests add in the main method moved by a median 0.2% of the clean boundary's resistance, and by at most 3%, in 51 cells of 19 cases. A null test at copper's coherent twin was then 3.6% off, so without that run the margin is 7% at a boundary that reflects under a tenth.", "lab_check": "We found no usable measurement of what a known amount of an impurity adds to a boundary's resistance. On elemental metals' clean boundaries this method missed its lab check, as in earlier studies, since real polycrystals resisted up to several times as much.", "the_dilute_site": {"about": "In r²SCAN, PBEsol and RPBE, on r²SCAN's structures, scaled to each method's lattice, at a fixed length and at 0 K. A negative energy favours the boundary over the guest's lowest site in the bulk. In 20 tests, twice the area moved such an energy by about 0.04 eV on average (3 to 6% of the mean size), and by 0.2 eV at most. The lab check above isn't of these energies.", "sort": "in place of Cu", "distance_from_the_boundary's_plane_A": 0.0, "segregation_energy_eV": {"r²SCAN": 0.0, "PBEsol": 0.0, "RPBE": 0.0}}, "by_coverage": [{"guests_per_nm2": 1.51, "guests'_spacing_along_their_rows_and_between_those_A": [8.8, 7.6], "doubts": ["Some of these results are doubtful; see the notes after them."], "results": {"r²SCAN": {"specific_resistance_fOhm_m2": 0.0409, "conductance_per_fOhm_m2": 1.067, "perfect_crystal's_ballistic_conductance_per_fOhm_m2": 1.12, "percent_of_channels_reflected": 4.37, "program's_estimate_of_the_k_sum's_error_in_the_conductance_percent": 0.5}, "PBEsol": {"specific_resistance_fOhm_m2": 0.0427, "conductance_per_fOhm_m2": 1.064, "perfect_crystal's_ballistic_conductance_per_fOhm_m2": 1.11, "percent_of_channels_reflected": 4.54, "program's_estimate_of_the_k_sum's_error_in_the_conductance_percent": 0.3}, "LAK": {"specific_resistance_fOhm_m2": 0.0422, "conductance_per_fOhm_m2": 1.065, "perfect_crystal's_ballistic_conductance_per_fOhm_m2": 1.12, "percent_of_channels_reflected": 4.5, "program's_estimate_of_the_k_sum's_error_in_the_conductance_percent": 0.4}}, "clean_boundary's_specific_resistance_fOhm_m2": {"r²SCAN": 0.0251, "PBEsol": 0.0267, "LAK": 0.0257}, "added_resistance_fOhm_m2": {"r²SCAN": 0.0158, "PBEsol": 0.016, "LAK": 0.0165}, "added_as_percent_of_the_clean": {"r²SCAN": 63, "PBEsol": 60, "LAK": 64}, "agreement": "All 3 methods with a value have it raise the resistance, by 60% to 64%.", "in_r²SCAN": {"guest's_neighbours_within_1.25_times_its_shortest_bonds_A": {"Cu": [2.58, 2.58, 2.58, 2.58, 2.59, 2.59, 2.6, 2.6, 2.6, 2.6, 2.6, 2.6]}, "widening_over_the_clean_boundary_A": 0.05, "grains'_slide_from_the_start_A": 0.0, "largest_change_in_a_distance_under_3.5_A_from_the_start_A": 0.01, "guest's_Bader_charge_e": -0.17}, "notes_on_the_results": {"doubts": ["In r²SCAN and PBEsol and LAK this cell or the clean one lacks the second, refined self-consistent run, so their difference is less sure."]}}, {"guests_per_nm2": 3.01, "guests'_spacing_along_their_rows_and_between_those_A": [5.1, 6.6], "doubts": ["Some of these results are doubtful; see the notes after them."], "results": {"r²SCAN": {"specific_resistance_fOhm_m2": 0.0545, "conductance_per_fOhm_m2": 1.052, "perfect_crystal's_ballistic_conductance_per_fOhm_m2": 1.12, "percent_of_channels_reflected": 5.73, "program's_estimate_of_the_k_sum's_error_in_the_conductance_percent": 0.2}, "PBEsol": {"specific_resistance_fOhm_m2": 0.0559, "conductance_per_fOhm_m2": 1.049, "perfect_crystal's_ballistic_conductance_per_fOhm_m2": 1.11, "percent_of_channels_reflected": 5.86, "program's_estimate_of_the_k_sum's_error_in_the_conductance_percent": 0.2}, "LAK": {"specific_resistance_fOhm_m2": 0.057, "conductance_per_fOhm_m2": 1.049, "perfect_crystal's_ballistic_conductance_per_fOhm_m2": 1.12, "percent_of_channels_reflected": 5.97, "program's_estimate_of_the_k_sum's_error_in_the_conductance_percent": 0.2}}, "clean_boundary's_specific_resistance_fOhm_m2": {"r²SCAN": 0.0251, "PBEsol": 0.0267, "LAK": 0.0257}, "added_resistance_fOhm_m2": {"r²SCAN": 0.0294, "PBEsol": 0.0292, "LAK": 0.0313}, "added_as_percent_of_the_clean": {"r²SCAN": 117, "PBEsol": 110, "LAK": 122}, "agreement": "All 3 methods with a value have it raise the resistance, by 110% to 122%.", "in_r²SCAN": {"guest's_neighbours_within_1.25_times_its_shortest_bonds_A": {"Cu": [2.53, 2.53, 2.57, 2.57, 2.58, 2.58, 2.61, 2.61, 2.61, 2.61, 2.61, 2.61]}, "widening_over_the_clean_boundary_A": 0.11, "grains'_slide_from_the_start_A": 0.0, "largest_change_in_a_distance_under_3.5_A_from_the_start_A": 0.12, "guest's_Bader_charge_e": -0.18}, "notes_on_the_results": {"doubts": ["In r²SCAN and PBEsol and LAK this cell or the clean one lacks the second, refined self-consistent run, so their difference is less sure."]}}, {"guests_per_nm2": 6.02, "guests'_spacing_along_their_rows_and_between_those_A": [4.4, 3.8], "doubts": ["Some of these results are doubtful; see the notes after them."], "results": {"r²SCAN": {"specific_resistance_fOhm_m2": 0.084, "conductance_per_fOhm_m2": 1.02, "perfect_crystal's_ballistic_conductance_per_fOhm_m2": 1.12, "percent_of_channels_reflected": 8.57, "program's_estimate_of_the_k_sum's_error_in_the_conductance_percent": 0.1}, "PBEsol": {"specific_resistance_fOhm_m2": 0.0847, "conductance_per_fOhm_m2": 1.019, "perfect_crystal's_ballistic_conductance_per_fOhm_m2": 1.11, "percent_of_channels_reflected": 8.62, "program's_estimate_of_the_k_sum's_error_in_the_conductance_percent": 0.1}, "LAK": {"specific_resistance_fOhm_m2": 0.0883, "conductance_per_fOhm_m2": 1.015, "perfect_crystal's_ballistic_conductance_per_fOhm_m2": 1.12, "percent_of_channels_reflected": 8.96, "program's_estimate_of_the_k_sum's_error_in_the_conductance_percent": 0.1}}, "clean_boundary's_specific_resistance_fOhm_m2": {"r²SCAN": 0.0251, "PBEsol": 0.0267, "LAK": 0.0257}, "added_resistance_fOhm_m2": {"r²SCAN": 0.0589, "PBEsol": 0.058, "LAK": 0.0626}, "added_as_percent_of_the_clean": {"r²SCAN": 235, "PBEsol": 218, "LAK": 244}, "agreement": "All 3 methods with a value have it raise the resistance, by 218% to 244%.", "in_r²SCAN": {"guest's_neighbours_within_1.25_times_its_shortest_bonds_A": {"Cu": [2.53, 2.53, 2.53, 2.53, 2.53, 2.53, 2.63, 2.63, 2.63, 2.63, 2.63, 2.63]}, "widening_over_the_clean_boundary_A": 0.2, "grains'_slide_from_the_start_A": 0.0, "largest_change_in_a_distance_under_3.5_A_from_the_start_A": 0.1, "guest's_Bader_charge_e": -0.18}, "notes_on_the_results": {"doubts": ["In r²SCAN and PBEsol and LAK this cell or the clean one lacks the second, refined self-consistent run, so their difference is less sure."]}}], "the_boundary": {"about": "In r²SCAN, for the clean boundary in the periodic bicrystal. A bond joins atoms within 3.05 Å. An atom is disturbed if its neighbours lie, as a root mean square, over a tenth of the shortest bond from their places in either grain. So small an energy is sensitive to the k-points. ", "lattice_constants_A": [3.576, 3.576, 3.576], "energy_J_m2": 0.024, "excess_volume_A3_per_A2": 0.0, "repeat's_area_A2": 5.5, "the_boundary's_plane_is": "a mirror", "disturbed_atoms_per_nm2": 18.1, "net_bonds_missing_per_nm2": 0.0, "shortest_distances_A": {"bicrystal": {"Cu–Cu": 2.53}, "bulk": {"Cu–Cu": 2.53}}}, "structure_at_6.02_guests_per_nm2": {"guest's_place_among_the_atoms_between_counted_from_0": 14, "repeat_in_the_plane_A": [[3.7926, 2.1896, 0.0], [-3.7926, 2.1896, 0.0]], "lower_crystal": {"fills_the_heights_below_A": 3.093, "vectors_A": [[1.2642, -2.1896, 0.0], [2.5284, 0.0, 0.0], [1.2642, -0.7299, 2.0644]], "atoms_A": [["Cu", -0.012, 2.199, 6.189]]}, "atoms_between_A": [["Cu", -1.276, 2.929, 4.124], ["Cu", 1.252, 2.928, 4.124], ["Cu", -0.012, 0.739, 4.124], ["Cu", -0.012, 2.199, 6.185], ["Cu", 2.516, 2.199, 6.185], ["Cu", -2.54, 2.199, 6.185], ["Cu", -0.01, 3.659, 8.249], ["Cu", 1.252, 1.467, 8.249], ["Cu", -1.278, 1.47, 8.249], ["Cu", 1.252, 2.903, 10.308], ["Cu", -1.254, 2.941, 10.308], ["Cu", -0.034, 0.751, 10.308], ["Cu", -0.012, 2.199, 12.48], ["Cu", 2.517, 2.198, 12.48], ["Ag", -2.54, 2.199, 12.48], ["Cu", 1.252, 2.903, 14.651], ["Cu", -1.254, 2.941, 14.651], ["Cu", -0.034, 0.751, 14.651], ["Cu", -0.01, 3.659, 16.71], ["Cu", 1.252, 1.467, 16.71], ["Cu", -1.278, 1.47, 16.71], ["Cu", -0.012, 2.199, 18.775], ["Cu", -2.541, 2.199, 18.775], ["Cu", 2.516, 2.199, 18.775], ["Cu", -1.276, 2.929, 20.835], ["Cu", -0.013, 0.739, 20.835], ["Cu", 1.252, 2.928, 20.835]], "upper_crystal": {"fills_the_heights_above_A": 21.867, "vectors_A": [[-1.2642, 2.1896, 0.0], [-2.5284, 0.0, 0.0], [-1.2642, 0.7299, 2.0644]], "atoms_A": [["Cu", -0.013, 2.199, 18.77]]}}, "notes_on_the_results": {"doubts": ["In r²SCAN the guest hardly binds to this boundary, if at all, so it wouldn't gather there. Its site lies 0.0 Å from the plane."]}, "run_times": ["r²SCAN relaxation between two leads, in our DFT code, 2 runs (15 to 45 atoms): 8 to 159 s each on 16 vCPUs (AMD EPYC, AMD EPYC 9755).", "r²SCAN relaxation of a bicrystal and its third vector, in our DFT code (144 atoms): 267 s on 32 vCPUs (Intel Xeon).", "r²SCAN relaxation of a bicrystal and its third vector, in our DFT code (144 atoms): 11 s on one H200.", "r²SCAN relaxation between two leads, in our DFT code, 2 runs (90 to 180 atoms): 74 to 233 s each on 32 vCPUs (AMD EPYC).", "r²SCAN transmission in our DFT code, in which at least one calculation stopped for want of memory (276 atoms): 1,357 s on 32 vCPUs (AMD EPYC 9755).", "r²SCAN transmission in our DFT code (276 atoms): 538 s on one H100.", "PBEsol transmission in our DFT code, 2 runs (138 to 276 atoms): 2,500 to 7,507 s each on 32 vCPUs (AMD EPYC).", "LAK transmission in our DFT code, in which at least one calculation stopped for want of memory (276 atoms): 1,703 s on 32 vCPUs (AMD EPYC 9755).", "LAK transmission in our DFT code (276 atoms): 681 s on one H100.", "r²SCAN transmission in our DFT code, 2 runs (23 to 69 atoms): 49 to 2,704 s each on 16 vCPUs (AMD EPYC, Intel Xeon 6975P-C).", "PBEsol transmission in our DFT code, 2 runs (23 to 69 atoms): 35 to 2,211 s each on 16 vCPUs (Intel Xeon, Intel Xeon 6975P-C).", "LAK transmission in our DFT code, 2 runs (23 to 69 atoms): 79 to 2,590 s each on 16 vCPUs (Intel Xeon, Intel Xeon 6975P-C).", "r²SCAN relaxation of a bicrystal and its third vector, in our DFT code, 4 runs (36 to 72 atoms): 10 to 111 s each on 16 vCPUs (AMD EPYC, AMD EPYC 9755).", "r²SCAN transmission in our DFT code (138 atoms): 5,793 s on 32 vCPUs (Intel Xeon).", "LAK transmission in our DFT code (138 atoms): 6,457 s on 32 vCPUs (AMD EPYC 9755)."]}